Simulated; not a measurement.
{"formula": "BaPdNpO6", "space_group": "P-31c", "property": "relaxed structure and formation energy", "method": {"name": "r²SCAN", "program": "dft", "known_error": "On compounds of Pa to Cm in our tests, with or without rVV10, it missed over 50 measured formation enthalpies by 0.07 to 0.08 eV per atom and 147 volumes by 2.2% on average."}, "notes": ["A learned potential took the relaxation's first steps, and DFT finished it. No distortion of lower symmetry was looked for, except any that an order of spins or orbitals brings, so the crystal may be unstable against one.", "The values with spin–orbit coupling rest on a further run, with no atom moved and the spins started along c. All the others leave it out. With Pa to Cm we haven't tested the coupling's effect on the formation energy against measurement, and it can differ much between functionals and between programs.", "The hull is built from a list of measured and predicted phases of these elements, in the same method. Most of those were relaxed by a learned potential and then loosely by DFT, which in a few left the potential's cell as it was.", "In our tests the cohesive energies of 22 transition metals missed by 0.4 eV per atom on average, and a compound carries its elements' errors in proportion.", "In our tests the cohesive energies of Th to Cm missed by up to 1 eV per atom.", "The formation energy is relative to bcc Ba, fcc Pd (ferromagnetic in r²SCAN, unlike the real metal; the moments lower that metal by about 10 meV per Pd atom), α-Np and O₂ molecules.", "Our list of phases has no other structure of this formula, so none was compared.", "A partly filled 5f shell has several states in r²SCAN, and a calculation can end in one that is up to 0.1 eV per atom above the lowest, with another gap and another ranking of the magnetic orders.", "The moments on neptunium are the spins alone, without the orbital moment, which opposes the spin and is usually as large or larger. The real moments on neptunium, and their order, may be quite different, or they may vanish.", "Neptunium has no stable isotope, so this crystal is radioactive.", "With spin–orbit coupling a gap in r²SCAN is usually too narrow, so it needn't be nearer the real one than the gap without.", "r²SCAN can choose the wrong magnetic order, or give one to a crystal that really has none."], "caution": "Some of these results are doubtful; see the notes after them.", "values": {"formation_energy_eV_per_atom": -2.276, "energy_above_hull_meV_per_atom": 64, "cohesive_energy_eV_per_atom": 5.34, "band_gap_eV": 1.48, "gap_is_direct": false, "least_direct_gap_eV": 1.5, "density_g_per_cm3": 6.55, "volume_Å3_per_atom": 16.25, "magnetic_order": "ferromagnetic", "kind_of_order_is_decided_in_this_method": false, "net_moment_μB_per_formula_unit": 1.0, "formation_energy_with_spin_orbit_eV_per_atom": -2.313, "band_gap_with_spin_orbit_eV": 1.33, "dimensions_of_bonding": 3, "is_polar": false, "nearest_neighbours_Å": {"Pd–O": 2.01, "Np–O": 2.07, "Ba–O": 2.68}, "neighbours": {"Ba": "6 O at 2.68 Å [BaO₆ octahedron, angles 79 to 101°]", "Pd": "6 O at 2.01 Å [PdO₆ octahedron, angles 83 to 94°]", "Np": "6 O at 2.07 Å [NpO₆ octahedron, angles 80 to 94°]", "O": "1 Pd at 2.01 Å, 1 Np at 2.07 Å and 1 Ba at 2.68 Å"}, "shortest_distances_of_other_pairs_Å": {"Pd–Np": 3.09}, "lowest_mixture_of_other_formulas": [{"formula": "BaNpO4", "space_group": "Pbcm", "share_of_atoms": 0.667, "formation_energy_eV_per_atom": -3.286, "structure_is_from": "the Materials Project"}, {"formula": "PdO2", "space_group": "Pnnm", "share_of_atoms": 0.333, "formation_energy_eV_per_atom": -0.449, "structure_is_by_analogy": true}], "energy_above_that_mixture_meV_per_atom": 64}, "structure": {"cell": {"a": 5.344, "c": 11.826}, "sites": [["Ba", "2b", 0, 0, 0], ["Pd", "2c", "1/3", "2/3", 0.25], ["Np", "2d", "2/3", "1/3", 0.25], ["O", "12i", 0.0079, 0.3708, 0.1543]], "relaxed_in": "r²SCAN", "before_relaxation": {"source": "a calculated one from the Alexandria database", "space_group": "P-31c", "cell": {"a": 5.407, "c": 11.934}, "sites": [["Ba", "2b", 0, 0, 0], ["Pd", "2c", "1/3", "2/3", 0.25], ["Np", "2d", "2/3", "1/3", 0.25], ["O", "12i", 0.0042, 0.3716, 0.1533]]}}, "notes_on_the_results": {"notes": ["The lowest orders that were compared lie within 1 meV per magnetic atom of each other, so in this method the crystal would order only below about 10 K, if at all, unless other pairs of spins couple more strongly.", "Through its 6 O, Ba shares corners with 6 Pd and 6 Np. Through its 6 O, Pd shares edges with 3 Np, and corners with 6 Ba. Through its 6 O, Np shares edges with 3 Pd, and corners with 6 Ba.", "The magnetic order is undecided, since the lowest states are too close to rank with confidence.", "The band gap is indirect, from L to Γ. Both edges of the gap belong to the majority spin. The least direct gap within one spin lies at Γ. r²SCAN puts the filled 5f levels of neptunium too high and the empty ones too low, so the real gap may be much wider than r²SCAN's, as it was by 1.5 to 2 eV in our tests of three dioxides."]}, "run_times": {"relaxation_and_ground_state": ["The learned potential PET-OMat, first guess at the structure, which DFT may not use (18 atoms): 11 s on 4 vCPUs (AMD EPYC).", "r²SCAN single point, 4 runs (18 atoms): from 13 s (32 k-points, light settings) to 77 s (48 k-points, spin-polarised) on 4 vCPUs (Intel Xeon), summing to 2.6 min.", "r²SCAN single point, 12 runs (spin-polarised): from 12 s to 2.1 min (both of those: 36 atoms, 16 k-points, light settings) on 16 vCPUs (Intel Xeon), summing to 10 min.", "r²SCAN relaxation (18 atoms, 48 k-points, spin-polarised, 5 steps): 36 s on 16 vCPUs (Intel Xeon).", "r²SCAN single point with band energies, 2 runs (18 atoms, 196 k-points, spin-polarised): 33 s (bands at 10 k-points) and 46 s (bands at 36 k-points) on 16 vCPUs (Intel Xeon).", "r²SCAN single point with band energies (18 atoms, 32 k-points, bands at 11 k-points, spin-polarised): 64 s on 4 vCPUs (Intel Xeon).", "r²SCAN+SOC single point with band energies, 2 runs (18 atoms, 32 k-points): 81 s (bands at 11 k-points) and 4.8 min (with a search for the band edges over many further k-points) on 16 vCPUs (Intel Xeon).", "Together these used 5.1 vCPU-hours."]}}